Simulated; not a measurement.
{"step": "CHCHCHCHC* + O* → CHCHCCHC* + OH*", "face": "Co(0001)", "about": "Part of a network of reactions for the thermal atomic layer deposition of Co on itself. The slab was cut from the crystal at rev-vdW-DF2's lattice (a = 2.478, c = 4.003 Å), and is 6.0 Å thick, with its lowest 50% of atoms held. It's a magnet in rev-vdW-DF2, with up to 1.7 μB on an atom, and the learned potentials that proposed its structures take no spin. In rev-vdW-DF2's tests of this slab with Cl, CO and an adatom, a finer k-mesh than the energies' moved an energy of adsorption by up to 0.02 eV (1.2%), a wider cell (where the site was the same) by 0.01 eV (0.7%), and more held layers by 0.02 eV (0.9%), where the percentages are of those energies' mean size. r²SCAN+rVV10 makes the clean slab a stronger magnet than rev-vdW-DF2 does (1.80 μB an atom against 1.67), and can stand apart on it: counted from CH₄ and H₂, it puts a C atom 0.67 eV higher, against at most 0.13 on the pure metals without spin.", "method": "Plane-wave PAW DFT in our DFT code. rev-vdW-DF2 made the structures and vibrations, from starts that learned potentials proposed, and r²SCAN+rVV10, optB88-vdW and RPBE are single points on those structures. optB88-vdW is close kin to rev-vdW-DF2, so their agreement shows little, and RPBE has no dispersion, so it binds large fragments too weakly. A star marks what is adsorbed. Each fragment is alone in its cell on a clean face, where a film that grows is crowded and rough. Energies are electronic, with no zero-point energy unless they say so. The slab is Co64, with its lowest 32 atoms held, in a cell of 0.85 nm² by 22.5 Å, with a dipole correction. Its k-mesh is 2×2 shifted for structures and 3×3 shifted for energies, which are extrapolated from a Gaussian smearing of 0.2 eV. Each energy had a search for lower electronic states. rev-vdW-DF2's also tested for a magnet, and the other methods have spin only where it found one. Wavenumbers are with the slab held still, so by the reduced mass the stretch of a bond to one of its atoms is too low, by up to about half where that atom is much the lighter. Reactants and products are each at their lowest found, and apart, from runs that aren't among those timed here. Atoms count as bonded within 1.22 times the sum of their covalent radii plus 0.1 Å, and hollows of different stacking aren't told apart.", "search": "The learned potential PET-MAD began 18 scans and 40 guesses with the bonds half made, and refined the lowest, which it also tried at 24 other places. Another learned potential climbed from 32 copies of the lowest tops. DFT tried 4 of the lowest paths, and a lower one may exist. Moves between sites and conformers are taken to be faster than the step. One calculator jumped between all these structures, which is the likely cause of any warning on its trajectory's energy.", "known_errors": ["Against 15 barriers of small molecules on Ru, Rh, Ir and NiAl, derived from measurements (three are those of functionals that match molecular beams, one of them RPBE), the mean absolute error was 0.41 eV (46% of the mean size) in rev-vdW-DF2, 0.50 (55%) in r²SCAN+rVV10, 0.35 (39%) in optB88-vdW and 0.16 (18%) in RPBE. On average rev-vdW-DF2 put the 7 from the gas 0.56 eV (77%) too low, the 5 splittings on the surface 0.29 eV (31%) too low and the 3 recombinations 0.28 eV (22%) too high. In rev-vdW-DF2, 29 differences between them of over 0.2 eV (0.87 on average) were 58% off, and 86% had the right sign. So rev-vdW-DF2 missed our pass mark (0.2 eV and 25%, with differences under 50% off and 85% right in sign). RPBE met it. Trends between faces are barely tested. No measured case had a halogen, a precursor or a large ligand, or was on Mo or a silicide.", "A random 162 steps were searched again on PET-MAD alone, about three times as hard and from another seed. In rev-vdW-DF2 its top was over 0.1 eV lower (about 14% of a typical barrier) in 24, and that much higher in 11. Only 10 of the lower ones were converged saddles that lead to the products, and those were at most 0.5 eV lower.", "As a test of the program alone, VASP made r²SCAN+rVV10 single points on the same structures for 1099 steps of smaller fragments without spin. Its barriers differed from our DFT code's by a mean 0.004 eV (0.6% of their mean size), and by at most 0.03."], "outcome": "The top is a saddle that was converged on DFT's forces, with a negative curvature along its mode. DFT relaxations from its two sides gave the structures before and after it. Those could stop at 0.05 eV/Å, so either may be a shelf and no true minimum.", "top_above_the_reactants_eV": {"rev-vdW-DF2": 1.35, "r²SCAN+rVV10": 1.19, "optB88-vdW": 1.44, "RPBE": 1.43, "range": "0.25 eV, 18% of their mean size (0.25 eV without RPBE)"}, "reaction_energy_eV": {"rev-vdW-DF2": 0.38, "r²SCAN+rVV10": 0.25, "optB88-vdW": 0.43, "RPBE": 0.47, "range": "0.22 eV, 58% of their mean size (0.18 eV without RPBE)", "signs": "agree"}, "rates": {"about": "By transition-state theory, at kT/h over the highest in free energy of the top and the two sides, with no tunnelling, diffusion or count of equivalent paths. Where two fragments meet, a constant is per site, and is to be multiplied by both coverages. The adsorbate's atoms vibrate harmonically on a rigid slab, with imaginary modes and those under 50 cm⁻¹ raised to that, which understates the entropy of what is loosely bound.", "°C": [200, 300, 400], "forward": {"rev-vdW-DF2_zero_point_change_to_the_top_eV": -0.17, "rev-vdW-DF2_prefactor_over_the_top_at_300_°C_per_s": "6.3e+12", "log10_rate_constant_per_s": {"rev-vdW-DF2": [0.1, 2.4, 4.0], "r²SCAN+rVV10": [1.9, 3.9, 5.3], "optB88-vdW": [-0.8, 1.6, 3.4], "RPBE": [-0.7, 1.7, 3.4], "range": [2.7, 2.3, 1.9], "range_without_RPBE": [2.7, 2.3, 1.9]}}, "backward": {"rev-vdW-DF2_zero_point_change_to_the_top_eV": -0.12, "rev-vdW-DF2_prefactor_over_the_top_at_300_°C_per_s": "4.6e+12", "log10_rate_constant_per_s": {"rev-vdW-DF2": [3.6, 5.2, 6.3], "r²SCAN+rVV10": [3.9, 5.5, 6.5], "optB88-vdW": [3.2, 4.9, 6.0], "RPBE": [3.6, 5.2, 6.3], "range": [0.7, 0.6, 0.5], "range_without_RPBE": [0.7, 0.6, 0.5]}}}, "in_rev-vdW-DF2": {"apart": {"CHCHCHCHC*": "C to 3 Co (×2); C to 1 Co (×2); H to 1 Co", "O*": "O to 3 Co", "CHCHCCHC*": "C to 3 Co (×3); C to 1 Co (×2)", "OH*": "O to 3 Co"}, "along_the_path": {"before": {"eV_against_the_top_on_the_structures_mesh": -0.65, "parting_C4–H5_Å": 1.11, "forming_H5–O10_Å": 2.04, "bonded": "C to 3 Co (×3); C to 1 Co (×2); O to 3 Co"}, "top": {"eV_against_the_top_on_the_structures_mesh": 0.0, "parting_C4–H5_Å": 1.46, "forming_H5–O10_Å": 1.26, "bonded": "C to 3 Co (×3); C to 1 Co (×2); H to 1 Co; O to 3 Co"}, "after": {"eV_against_the_top_on_the_structures_mesh": -0.65, "parting_C4–H5_Å": 2.84, "forming_H5–O10_Å": 0.97, "bonded": "C to 3 Co (×3); C to 1 Co (×2); O to 3 Co"}}, "at_the_top": {"bonds_to_the_slab_Å": {"C1–Co(s)": [1.86, 1.88, 1.94], "C2–Co(s)": [2.1], "C4–Co(s)": [2.05, 2.3, 2.34], "H5–Co(s)": [1.78], "C6–Co(s)": [2.12], "C8–Co(s)": [1.94, 2.06, 2.13], "O10–Co(s)": [1.9, 1.9, 2.12]}, "own_bonds_Å": {"C1–C2": 1.42, "C2–C4": 1.45, "C4–C6": 1.44, "C6–C8": 1.43}, "bader_charge_e": -1.94, "bader_charges_e": {"C1": -0.52, "C2": -0.08, "C4": -0.34, "C6": -0.09, "C8": -0.43, "O10": -0.99}, "work_function_eV": {"clean": 5.21, "with_it": 4.7}, "d_band_centre_of_the_bonded_atoms_when_clean_eV": -1.39, "moment_of_the_cell_μB": {"clean": 106.89, "with_it": 104.25}, "largest_move_of_a_slab_atom_Å": 0.11, "wavenumbers_cm-1": "1481i 198 210 258 306 335 342 377 393 423 456 498 499 557 586 709 813 863 990 1062 1123 1127 1183 1189 1304 1344 1405 2748 2979 2993", "structure_Å": "C1 0.00 0.00 1.26; C2 -1.12 0.35 2.06; H3 -1.05 1.11 2.86; C4 -2.39 -0.23 1.69; H5 -2.40 -1.69 1.69; C6 -3.65 0.31 2.12; H7 -3.66 1.05 2.94; C8 -4.88 -0.06 1.50; H9 -5.78 0.33 2.03; O10 -2.43 -2.91 1.34; Co(s) -1.22 0.85 0.02; Co(s) 0.12 -1.37 0.01; Co(s) 1.27 0.77 0.11; Co(s) -3.70 0.83 0.07; Co(s) -2.43 -1.32 -0.06; Co(s) -6.17 0.78 0.03; Co(s) -4.98 -1.35 0.05; Co(s) -3.72 -3.50 0.08; Co(s) -1.15 -3.51 0.07"}}, "doubts": ["Some of these results are doubtful; see the notes after them."], "notes_on_the_results": {"doubts": ["CHCHCCHC* changes the cell's moment by -3.9 μB in rev-vdW-DF2, but by -1.7 in r²SCAN+rVV10, so their magnetic states may differ.", "The top changes the cell's moment by -2.6 μB in rev-vdW-DF2, but by -0.2 in r²SCAN+rVV10, so their magnetic states may differ."]}, "run_times": ["a search for a fragment's poses with the learned potential PET-MAD (73 atoms): 554 s on 16 vCPUs (AMD EPYC).", "a search for a step's saddles with the learned potential PET-MAD (74 atoms): 1,577 s on 16 vCPUs (AMD EPYC).", "rev-vdW-DF2 search for a saddle and its ends in our DFT code, with the learned potential PET-MAD choosing the steps, 2 runs (74 atoms): 936 to 2,750 s each on 16 vCPUs (Intel Xeon).", "rev-vdW-DF2 relaxation of a slab in our DFT code (64 atoms): 82 s on 16 vCPUs (Intel Xeon).", "rev-vdW-DF2 single point on a slab in our DFT code, with a search for lower electronic states, 3 runs (64 to 74 atoms): 127 to 294 s each on 16 vCPUs (AMD EPYC, Intel Xeon).", "r²SCAN+rVV10 single point on a slab in our DFT code, with a search for lower electronic states, 2 runs (64 to 74 atoms): 241 to 543 s each on 16 vCPUs (AMD EPYC, Intel Xeon).", "optB88-vdW single point on a slab in our DFT code, with a search for lower electronic states, 2 runs (64 to 74 atoms): 165 to 277 s each on 16 vCPUs (AMD EPYC, Intel Xeon).", "RPBE single point on a slab in our DFT code, with a search for lower electronic states, 2 runs (64 to 74 atoms): 124 to 125 s each on 16 vCPUs (AMD EPYC).", "searches for saddles and their ends with a learned potential, and not DFT (74 atoms): 10 s on one shared H100.", "rev-vdW-DF2 force constants of an adsorbate by finite differences in our DFT code, 2 runs (74 atoms): 642 to 715 s each on 16 vCPUs (AMD EPYC, Intel Xeon)."]}